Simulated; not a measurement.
{"formula": "Na2UTeO7", "space_group": "Ama2", "property": "large polarons", "method": {"name": "r²SCAN, by Fröhlich's model and Feynman's solution of it, from the band masses, the Born charges and the vibrations at Γ", "program": "dft", "known_error": "In our tests on six simple semiconductors and halides, the electrons' coupling lay within 20% of the value that follows from measurements in five (listed by Devreese, arXiv:cond-mat/0004497) and was half of it in CuCl (whose measured phonon we took from memory), and holes, edges of d or f bands and compounds of Pb, Bi or Po weren't tested."}, "notes": ["Spin–orbit coupling is left out. Where an edge is made of the levels of U or Te, other than s levels, it can change that carrier's mass severalfold, and the other values change with the mass.", "Masses are in electron masses, at the polar phonons' energy from each band edge, and α is the Fröhlich coupling. The model leaves out short-range forces, which can trap a carrier whatever its α.", "Here k is in the reciprocal vectors of the cell that is given.", "The remaining notes are on the crystal's structure and ground state.", "Where empty 5f levels set the gap, that in r²SCAN can be far narrower than a hybrid functional's, and we haven't tested it against measurement.", "With spin–orbit coupling a gap in r²SCAN is usually too narrow, so it needn't be nearer the real one than the gap without."], "caution": "Some of these results are doubtful; see the notes after them.", "values": {"electron_frohlich_coupling": 13.2, "electron_polaron_binding_meV": null, "electron_polaron_mass_m_e": null, "hole_frohlich_coupling": null, "hole_polaron_binding_meV": null, "hole_polaron_mass_m_e": null, "mean_longitudinal_polar_phonon_meV": 58}, "structure": {"cell": {"a": 7.534, "b": 10.406, "c": 7.531}, "sites": [["Na", "4a", 0, 0, 0], ["Na", "4b", 0.25, 0.2305, 0.2621], ["U", "4b", 0.25, 0.2373, 0.75], ["Te", "4a", 0, 0, 0.5188], ["O", "4b", 0.25, 0.0532, 0.5262], ["O", "4b", 0.25, 0.1474, 0.964], ["O", "4b", 0.25, 0.3279, 0.5401], ["O", "8c", 0.0175, 0.371, 0.1955], ["O", "8c", 0.0457, 0.3786, 0.8363]], "relaxed_in": "r²SCAN", "starting_structure": "a calculated one from the Materials Project"}, "ground_state": {"method": "r²SCAN", "program": "dft", "energy_above_hull_meV_per_atom": 0, "magnetic_order": "none"}, "notes_on_the_results": {"notes": ["ε∞ is 3.73 and ε₀ is 12.8, and 1/ε∞ − 1/ε₀, as a mean over directions, is 0.190. The longitudinal polar modes that screen most lie between 23 and 104 meV. One mean stands for them only roughly.", "Electrons, at the zone-boundary point k = (0, 1, 0): the conductivity mass is 18, and α uses ⟨√m⟩² = 19. Summed over the polar modes, α is 13.23, and with a mean phonon of 57 meV the length √(ħ/2mω) is 1.9 Å. The polaron is bound by 1230 meV, and its mass is 9000. The polaron's binding and mass count as no value, since so strongly coupled a carrier may well trap itself and hop, which a large polaron's model doesn't describe.", "Holes, at the zone-boundary point k = (0.5, 0.5, 0.5): the conductivity mass is 5.5, and α uses ⟨√m⟩² = 8.0. Summed over the polar modes, α is 8.44, and with a mean phonon of 59 meV the length √(ħ/2mω) is 2.8 Å. The polaron is bound by 620 meV, and its mass is 1500. With the band's anisotropy, the coupling is taken to add to the polaron's mass as α = 11.99 would in a round band. By direction and band, the masses run from about 2.6 to 25 or more, so one mass stands for them only roughly. The polaron's binding and mass are unsure, since so strongly coupled a carrier may well trap itself and hop, which a large polaron's model doesn't describe. None of these numbers for the holes counts as a value, since in r²SCAN another valley at a point near k = (0, 0, 0.53), or a flat stretch of the band, lies within 0.05 eV of their edge, and the model leaves that out."]}, "run_times": {"this_property": ["r²SCAN DFPT Γ-point phonons, permittivity and Born charges with their ground state (22 atoms, 60 k-points, 160-point k-mesh for the field's response in a reduced basis): 13 min on 16 vCPUs (AMD EPYC).", "r²SCAN single point with band energies, 2 runs (22 atoms, 36 k-points): 10 s (bands at 56 k-points) and 15 s (bands at 105 k-points) on 16 vCPUs (AMD EPYC).", "r²SCAN single point with band energies, 2 runs (22 atoms, 36 k-points, bands at 7 k-points): 15 to 21 s each on 4 vCPUs (Intel Xeon).", "Together these used 3.6 vCPU-hours."]}}